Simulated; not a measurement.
{"formula": "ZnNi(CN)4", "space_group": "P4_2/mcm", "property": "band gap under pressure", "method": {"name": "r²SCAN, from cells of slightly less and more volume with the shape and atoms relaxed, at 0 K", "program": "dft", "known_error": "In our tests of r²SCAN on nine mostly stiff crystals without moments, the gap's dE/d ln V was on average 1.0 eV from the measured one and its dE/dP 7 meV per GPa, though a soft crystal's error per GPa can be many times that."}, "notes": ["The remaining notes are on the crystal's structure and ground state.", "The gap in r²SCAN is typically 20 to 30% too narrow, by our tests."], "caution": "Some of these results are doubtful; see the notes after them.", "structure": {"cell": {"a": 5.231, "c": 12.982}, "sites": [["Zn", "2b", 0, 0, 0.25], ["Ni", "2c", 0.5, 0.5, 0], ["C", "8o", 0.3242, 0.3242, 0.0989], ["N", "8o", 0.2108, 0.2108, 0.1603]], "relaxed_in": "r²SCAN", "starting_structure": "a calculated one from the Open Quantum Materials Database"}, "values": {"gap_slope_with_pressure_meV_per_GPa": 36.5, "gap_slope_with_log_volume_eV": -1.42, "least_direct_gap_slope_with_log_volume_eV": null, "hydrostatic_bulk_modulus_GPa": 39.1}, "ground_state": {"method": "r²SCAN", "program": "dft", "energy_above_hull_meV_per_atom": 239, "band_gap_eV": 3.43, "magnetic_order": "none"}, "notes_on_the_results": {"notes": ["With 2% less and more volume (steps of 0.02 in ln V), and the shape and atoms relaxed, the pressure changes by +0.74 and −0.82 GPa, which is a bulk modulus of 39.1 GPa. Each 1% of volume changes a by 0.79% and c by −0.58%.", "The r²SCAN gap changes by +31 meV when squeezed and by −26 meV when stretched, so dE/d ln V is −1.42 eV and dE/dP is 36.5 meV per GPa.", "The least direct gap changes by +3 meV when squeezed and by −35 meV when stretched. Those make no single slope. The squeezed side alone gives a dE/d ln V of −0.15 eV and the stretched side −1.77, and neither counts as a result.", "Its elastic constants didn't settle whether the structure is mechanically stable, and these results are for it with its symmetry kept."]}, "run_times": {"this_property": ["r²SCAN relaxation in a fixed cell, 7 runs (20 atoms, 100 k-points): from 8 s (2 steps) to 13 s (4 steps) on 16 vCPUs (AMD EPYC), summing to 75 s.", "r²SCAN single point with band energies, 3 runs (20 atoms, 32 k-points, bands at 16 k-points): 16 to 21 s each on 4 vCPUs (AMD EPYC), summing to 55 s.", "Together these used 24 vCPU-minutes."]}}